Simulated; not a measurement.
{"formula": "C28H20Cl6N4", "space_group": "P-1", "property": "orbital make-up of the electronic states", "method": {"name": "r²SCAN+rVV10, with Löwdin's projections of the states", "program": "our DFT code", "known_error": "In our tests on 61 crystals, our DFT code and VASP agreed within 0.05 eV on a centre and 1 point on a share nine times in ten, but another choice of orbitals often changes a share by 10 to 60% of itself, and typically moves a centre by 0.1 eV, or by 0.3 for an early metal's d and 0.7 for a metal's p."}, "notes": ["Our DFT code projects the states on free atoms' orbitals, made orthogonal by Löwdin's method, and our own script averages over energy, so counts and shares are approximate.", "A shell's centre is the mean energy of the middle 80% of its filled states, over all its element's atoms, and its marks are the means around their 10% and 90% points. Its count includes its share of the bonds, so a formally empty shell has one too.", "Energies are from the valence-band top, and states are counted down to −12 eV. A shell may have gaps between its marks, so its centre is a mean and needn't be a level. Weight in a distant band can pull a mark far out, and the centre too.", "The shares of the highest filled and the lowest empty state are means over any states that are degenerate with them. Those within 0.3 eV can differ, since a flatter band nearby can outweigh that state.", "The rest of the states lies in shells that aren't named, such as most elements' outer s, or in no orbital, as between the atoms."], "caution": "Some of these results are doubtful; see the notes after them.", "values": {"filled_shells": {"C 2p": {"electrons_per_atom": 2.7, "centre_eV": -5.3, "lower_mark_eV": -9.7, "upper_mark_eV": -1.4}, "H 1s": {"electrons_per_atom": 0.7, "centre_eV": -6.31, "lower_mark_eV": -10.5, "upper_mark_eV": -3.1}, "N 2p": {"electrons_per_atom": 3.5, "centre_eV": -3.79, "lower_mark_eV": -8.9, "upper_mark_eV": -1.1}, "Cl 3p": {"electrons_per_atom": 5.1, "centre_eV": -3.72, "lower_mark_eV": -7.2, "upper_mark_eV": -2.3}}, "shares_within_0.3_eV_of_the_valence_band_top_percent": {"C 2p": 81, "N 2p": 18, "the rest": 1}, "shares_within_0.3_eV_of_the_conduction_band_bottom_percent": {"C 2p": 71, "N 2p": 26, "the rest": 3}, "shares_of_the_highest_filled_state_percent": {"C 2p": 80, "N 2p": 19, "the rest": 1}, "shares_of_the_lowest_empty_state_percent": {"C 2p": 70, "N 2p": 26, "Cl 3p": 1, "the rest": 3}}, "structure": {"cell": {"a": 6.194, "b": 9.233, "c": 12.328, "alpha": 70.67, "beta": 76.96, "gamma": 83.83}, "sites": [["C", "2i", 0.0129, 0.4136, 0.1649], ["C", "2i", 0.061, 0.8997, 0.7212], ["C", "2i", 0.0635, 0.6458, 0.4299], ["C", "2i", 0.0947, 0.4231, 0.5974], ["C", "2i", 0.1002, 0.1698, 0.3078], ["C", "2i", 0.1445, 0.6574, 0.8603], ["C", "2i", 0.1399, 0.3292, 0.2488], ["C", "2i", 0.1623, 0.571, 0.5267], ["C", "2i", 0.1805, 0.8151, 0.8039], ["C", "2i", 0.2222, 0.0905, 0.3955], ["C", "2i", 0.3679, 0.1688, 0.4214], ["C", "2i", 0.3896, 0.7561, 0.1317], ["C", "2i", 0.4006, 0.3258, 0.3565], ["C", "2i", 0.4397, 0.5885, 0.6209], ["H", "2i", 0.0403, 0.5354, 0.1228], ["H", "2i", 0.0911, 0.0207, 0.6761], ["H", "2i", 0.1189, 0.7592, 0.3754], ["H", "2i", 0.1626, 0.3624, 0.6746], ["H", "2i", 0.197, 0.9691, 0.4421], ["H", "2i", 0.2447, 0.5916, 0.9229], ["H", "2i", 0.3054, 0.8683, 0.8256], ["H", "2i", 0.3472, 0.6413, 0.1923], ["H", "2i", 0.4336, 0.4665, 0.6724], ["H", "2i", 0.461, 0.1164, 0.4898], ["N", "2i", 0.2921, 0.4033, 0.2727], ["N", "2i", 0.3188, 0.6536, 0.5451], ["Cl", "2i", 0.1421, 0.8526, 0.0921], ["Cl", "2i", 0.4175, 0.2679, 0.9916], ["Cl", "2i", 0.4895, 0.1443, 0.7967]], "relaxed_in": "r²SCAN+rVV10", "starting_structure": "a measured one from the Crystallography Open Database"}, "ground_state": {"method": "r²SCAN+rVV10", "program": "our DFT code", "energy_above_hull_meV_per_atom": 323, "magnetic_order": "none"}, "notes_on_the_results": {"notes": ["What a shell has below the lowest energy that is counted, as in the 2s bands of N, O and F, is left out, so its count can be short. That limit may run through a band here, so the marks and centres of H 1s may depend on it.", "The remaining notes are on the crystal's structure and ground state.", "In our tests on crystals of molecules, so narrow a gap in r²SCAN+rVV10 was typically 25 to 40% narrower than HSE06's, which may itself be too narrow."]}, "run_times": {"this_property": ["Our DFT code, r²SCAN+rVV10 single point with density of states (58 atoms, 36 k-points, 315-point k-mesh for the density of states): 2.7 min on 16 vCPUs (AMD EPYC)."]}}